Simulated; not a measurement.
{"property": "adsorption energy", "adsorbate": "OH", "adsorbate_name": "hydroxyl radical", "adsorbate_formula": "HO", "surface": "bare hexagonal La₂O₃(0001)", "series": ["Adsorption of OHx on bare hexagonal La₂O₃(0001), changing the number of H", "Adsorption of the radicals CH3, NH2, OH and F on bare hexagonal La₂O₃(0001), changing the element", "Adsorption of OH on bare oxides, changing the oxide", "Adsorption of OH on hexagonal La₂O₃(0001), changing how the surface is ended"], "definition": "The energy of the slab with one adsorbate, less those of the relaxed clean slab and the free adsorbate, so that a negative one means binding. It has no zero-point, thermal or spin–orbit term.", "method": "Plane-wave PAW DFT, with a dipole correction and Gaussian smearing of 0.01 eV, extrapolated to none. r²SCAN+rVV10 relaxed the slabs at a cutoff of 570 eV with the Γ point. rev-vdW-DF2, RPBE-D3, HSE06-D3 and ωB97M-V are self-consistent single points on those structures, at 510 eV (570 for ωB97M-V). D3 is the dftd3 library's, with zero damping for RPBE and Becke–Johnson damping for HSE06. The free adsorbate is in a box, at Γ. The DFT code's cutoffs are the middle of a smooth edge, and its single points have its search for lower electronic states. Its runs with the adsorbate are spin-polarised, with the total moment held.", "slab": "The slab was cut from the bulk crystal, with 2 layers of five planes, of which the lowest is held. Its back is bare and relaxed. Its cell has 54 O and 36 La, and one adsorbate on one side, which is 0.83 per nm².", "search": "The learned potential PET-MAD with D3 proposed poses from 80 starts and 24 further moves. DFT took a few steps in 10 trials, and went on to relax 3. The search was for the whole molecule, and didn't look for its reactions, whose products may lie much lower. Starts were put in contact, so a barrier may lie between the gas and a structure here.", "known_errors": "Against 25 measured energies of small molecules on bare MgO, TiO₂ and ZnO, r²SCAN+rVV10 passed our check. It missed them by 0.12 eV on average (20% of their mean), always binding too strongly, and changes between like cases by 0.08 eV (23%). The other methods' errors in the energies were 9% in rev-vdW-DF2, 17% in RPBE-D3, 24% in HSE06-D3 and 19% in ωB97M-V. None of those adsorbates was a radical or a reactive fragment, so this case counts as unchecked. In 76 adsorptions of molecules on silicon and, less often, its oxide and nitride, mostly weak ones, the mean differences from our values corrected to CCSD(T) were 8% (0.05 eV) for r²SCAN+rVV10, 10% for rev-vdW-DF2, 12% for ωB97M-V, 15% for RPBE-D3 and 17% for HSE06-D3. In 70 random cases, two searches that were at least as thorough as this one differed by over 0.05 eV in five (by up to 1.2 eV, or about 50%), and in a sixth only one of them found a minimum with the molecule whole. So a lower structure is missed in a few per cent or more. In 25 cases, 1.3 to 2 times the area moved the energy by 0.02 eV on average (1%), and 0.19 at most. In 27 cases on nine crystalline faces, a slab half as thick again moved it by 0.01 eV on average (1%) and 0.08 at most, but on rutile TiO₂(110) the thickness moved it by up to 0.3 eV (12%).", "adsorption_energy_eV": {"r²SCAN+rVV10": -1.57, "rev-vdW-DF2": -1.69, "RPBE-D3": -1.44, "HSE06-D3": -1.38, "ωB97M-V": -1.25}, "agreement": "The 5 functionals agree on the sign. They span 0.44 eV, or 28% of r²SCAN+rVV10's value.", "in_r²SCAN+rVV10": {"geometry": {"about": "A bond here is a distance within 0.4 Å of the sum of two covalent radii, or 0.3 Å with H.", "binding": "Its O is bonded to 2 La of the surface. Within the slab 1 La–O bond formed.", "bonds_to_the_surface": {"adsorbate O to surface La (which had bonds to 6 O)": {"ang": [2.44, 2.5], "bond_index_ICOBI": [0.53, 0.45]}}, "height_of_its_lowest_O_over_the_outermost_O_ang": 1.09, "its_most_changed_bonds_free_and_adsorbed_ang": {"O–H": [[0.973, 0.962]]}, "largest_move_in_the_slab_but_for_H_ang": {"O": 1.19}, "shortest_distance_to_its_periodic_images_ang": 11.27}, "parts_of_the_energy_eV": {"straining_the_slab": 2.18, "straining_the_adsorbate": 0.01, "joining_the_two_in_those_shapes": -3.76}, "rVV10's_term_within_the_whole_eV": -0.09, "bader_charges_e": {"net_on_the_adsorbate's_atoms": -0.75, "at_its_closest_bonds_before_and_after": {"adsorbate O": [-0.56, -1.29], "surface La (which had bonds to 6 O)": [2.09, 2.12]}}, "dipole_of_the_free_adsorbate_debye": 1.64, "shift_of_the_vacuum_level_on_adsorption_eV": 0.02, "moments_muB": {"free_adsorbate": 1.0, "clean_slab": 0.0, "slab_with_the_adsorbate": 1.0, "of_which_on_the_adsorbate_by_hirshfeld": 0.01, "largest_on_an_atom_of_the_slab": {"O": 0.52}}, "vibrations": {"about": "Harmonic and unscaled. The slab is fixed. Modes against the surface are rough, and those under 100 cm⁻¹ aren't listed.", "free_per_cm": [3716], "adsorbed_per_cm": [3821, 589, 464, 327, 259, 146], "change_of_zero_point_energy_on_adsorption_eV": 0.12}, "structure": {"about": "In Å, from the slab's nearest atom, with z along the outward normal.", "cell_ang": [[11.786, 0.0, 0.0], [-5.893, 10.207, 0.0], [0.0, 0.0, 27.0]], "adsorbate": ["O 0.87 1.64 1.57", "H 0.33 1.90 2.32"], "nearest_atoms_of_the_slab": ["La 0.00 0.00 0.00", "La 1.90 3.39 0.11", "O 2.34 1.16 -0.57", "O -1.99 1.01 0.61", "O -0.05 4.52 0.65", "O -0.22 2.26 -1.53", "La -1.94 3.29 0.01", "La 4.15 -0.23 -0.08", "O 0.00 -2.28 0.62", "O 3.94 4.45 0.62"]}}, "orbital_levels_from_the_vacuum_eV": {"about": "A thin slab's edges differ from a thick crystal's, and may be those of either face. An empty level within 1.2 eV of the vacuum is left out.", "r²SCAN+rVV10": {"clean_slab_over_the_whole_zone": {"highest_filled": -5.74, "lowest_empty": -1.34}, "free_adsorbate": {"highest_filled": -7.69, "lowest_empty": -5.34}, "clean_slab_on_the_mesh": {"highest_filled": -5.81, "lowest_empty": -1.34}, "with_the_adsorbate_on_the_mesh": {"highest_filled": -5.75, "lowest_empty": -4.56, "shares_of_those_on_the_adsorbate": [0.01, 0.01]}}, "HSE06": {"clean_slab_over_the_whole_zone": {"highest_filled": -6.36}, "free_adsorbate": {"highest_filled": -8.82, "lowest_empty": -4.72}, "clean_slab_on_the_mesh": {"highest_filled": -6.44}, "with_the_adsorbate_on_the_mesh": {"highest_filled": -6.4, "lowest_empty": -4.04, "shares_of_those_on_the_adsorbate": [0.0, 0.01]}}}, "runs_below": "They are those on the slab with its adsorbate, and any that ran out of memory. The references' had like inputs, and are left out with their warnings. The first steps were stopped after six on purpose, which the DFT code can call a failure.", "run_times": ["search for poses with the learned potential PET-MAD-S 1.6.0 and D3 (92 atoms): 404 s on 16 vCPUs (Intel Xeon).", "r²SCAN+rVV10 first steps from several poses in the DFT code, 3 runs (92 atoms): 328 to 571 s each on 8 vCPUs (AMD EPYC).", "r²SCAN+rVV10 relaxation, 3 runs (92 atoms): 145 to 174 s each on 8 vCPUs (AMD EPYC).", "r²SCAN+rVV10 forces at displaced structures, for vibrations, in the DFT code (92 atoms): 602 s on 8 vCPUs (AMD EPYC).", "r²SCAN+rVV10 single point (92 atoms): 325 s on 8 vCPUs (AMD EPYC).", "rev-vdW-DF2 and RPBE single points (92 atoms): 233 s on 8 vCPUs (AMD EPYC).", "HSE06 single point (92 atoms): 22 s on one H200.", "ωB97M-V single point (92 atoms): 58 s on one H200."]}